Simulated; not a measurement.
{"formula": "YSi", "space_group": "Cmcm", "property": "relaxed structure and ground state", "method": {"name": "r²SCAN0", "program": "dft", "in_general": "The crystal is relaxed with density functional theory in a plane-wave PAW code, using r²SCAN0, a hybrid of r²SCAN with a quarter of exact exchange, with spin. DFT starts from a learned potential's guess (PET-MAD or PET-OMat) where that lies near the starting structure, and from the starting structure too where the guess goes far. A few collinear magnetic orders are tried wherever a moment survives, and the relaxation keeps the starting symmetry unless such an order lowers it. All this is at 0 K, for perfectly ordered crystals, without zero-point energy, spin–orbit coupling, a Hubbard U or long-range dispersion forces. Here r²SCAN relaxes each crystal first and searches its magnetic orders. r²SCAN0 then relaxes it again on a coarser k-mesh, and its energy is corrected to the usual mesh by the change that r²SCAN shows between the two. In HSE06, where we tested it, that leaves an error of about 2 meV per atom in an insulator, and up to 20 in a metal. Where both functionals give a crystal no moments and a gap of over 0.15 eV, and r²SCAN shows that the coarser mesh displaces its structure, that is corrected in the same way."}, "notes": ["r²SCAN0 began from r²SCAN's result, and ran on a coarser k-mesh. Its energy is corrected to the usual mesh by the change that r²SCAN shows between the two, which in a metal leaves it uncertain by 5 to 20 meV per atom."], "structure": {"cell": {"a": 4.279, "b": 10.552, "c": 3.817}, "sites": [["Y", "4c", 0, 0.1405, 0.25], ["Si", "4c", 0, 0.4245, 0.25]], "relaxed_in": "r²SCAN0", "starting_structure": "a calculated one from the Materials Project", "before_relaxation": {"space_group": "Cmcm", "cell": {"a": 4.287, "b": 10.568, "c": 3.834}, "sites": [["Y", "4c", 0, 0.1406, 0.25], ["Si", "4c", 0, 0.4245, 0.25]]}}, "values": {"volume_Å3_per_atom": 21.54, "density_g_per_cm3": 4.51, "formation_energy_eV_per_atom": -0.911, "band_gap_eV": 0.0, "magnetic_order": "none"}, "notes_on_the_results": {"notes": ["Relaxed YSi: space group Cmcm, 4 atoms in the primitive cell, 21.54 Å³ per atom, 4.51 g/cm³", "Neighbours: Y has 7 Si (4 at 2.95, 1 at 3.00 and 2 at 3.13 Å) and 6 Y (2 at 3.53 and 4 at 3.68 Å). Si has 2 Si at 2.49 Å (100° apart) and 7 Y (4 at 2.95, 1 at 3.00 and 2 at 3.13 Å).", "Formation energy: −0.911 eV per atom, from hcp Y (space group P6_3/mmc, antiferromagnetic in the lowest state that our search found in r²SCAN0, unlike the real metal) and Si (space group Fd-3m).", "Magnetism: no moments. No lower state with moments came from a search in r²SCAN.", "r²SCAN had relaxed the crystal to 21.73 Å³ per atom.", "Band gap (r²SCAN0): none, so it is a metal."]}, "run_times": {"this_calculation": ["r²SCAN single point, 12 runs: from 2 s (4 atoms, 120 k-points, spin-polarised) to 20 s (8 atoms, 210 k-points, spin-polarised, light settings) on 4 vCPUs, summing to 85 s.", "r²SCAN single point, 2 runs (8 atoms, spin-polarised, light settings): 5 s (256 k-points) and 7 s (192 k-points) on 16 vCPUs (AMD EPYC).", "r²SCAN relaxation (4 atoms, 448 k-points, 5 steps): 7 s on 4 vCPUs (Intel Xeon 6975P-C).", "r²SCAN relaxation (4 atoms, 2,496 k-points, 5 steps): 12 s on 16 vCPUs (Intel Xeon).", "r²SCAN0 relaxation (4 atoms, 256 k-points, 6 steps): 7.3 min on 16 vCPUs (AMD EPYC).", "Together these used 2.2 vCPU-hours."]}}